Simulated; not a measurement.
{"formula": "Ga2SbAs", "space_group": "I-42d", "property": "self-trapping of a carrier as a small polaron", "of": {"carrier": "hole"}, "method": {"name": "r²SCAN+rVV10 supercell at one k-point, searched from several distortions in PBEsol, with the carrier's self-interaction avoided by taking its energy from an orbital of the distorted, neutral cell and its forces from a run with a twentieth of it", "program": "VASP 6.6.1, with our DFT code for the permittivities", "known_error": "In 34 cases in oxides and halides, of which only three were free holes, it agreed with measurement on whether a carrier traps itself."}, "notes": ["A starting distortion around a single atom was calculated for Ga, Sb and As.", "The values leave out spin–orbit coupling.", "The remaining notes are on the crystal's structure and ground state.", "Without spin–orbit coupling, a narrow gap in r²SCAN+rVV10 of a compound of Sb, Te, Hg or Tl can be too wide as well as too narrow.", "With spin–orbit coupling a gap in r²SCAN+rVV10 is usually too narrow, so it needn't be nearer the real one than the gap without."], "structure": {"cell": {"a": 5.88, "c": 11.717}, "sites": [["Ga", "8d", 0.2749, 0.25, 0.125], ["Sb", "4a", 0, 0, 0], ["As", "4b", 0, 0, 0.5]], "relaxed_in": "r²SCAN+rVV10", "starting_structure": "a calculated one from the Alexandria database"}, "values": {"trapping_energy_eV": 0.0}, "ground_state": {"method": "r²SCAN+rVV10", "program": "our DFT code", "energy_above_hull_meV_per_atom": 17, "magnetic_order": "none"}, "notes_on_the_results": {"notes": ["The supercell has 48 atoms, and its images lie 11.0 Å apart. In that cell, at one mean-value k-point, away from Γ, VASP relaxed four starting distortions with PBEsol, in which none bound the hole, and then the likeliest of them with r²SCAN+rVV10. In r²SCAN+rVV10, at that k-point, the undistorted cell's highest filled orbital is 36% on As, 34% on Sb and 30% on Ga, counting only what lies within spheres about the atoms.", "No self-trapped hole was found. From the likeliest starting structure it spread too far to count as localised in both functionals, even when the forces that it exerts on the atoms were artificially increased. So the trapping energy is given as 0. A large polaron, wider than the cell, isn't ruled out."]}, "run_times": {"this_property": ["Our DFT code, r²SCAN single point, 2 runs (8 atoms): 12 s (200 k-points) and 13 s (75 k-points) on 4 vCPUs.", "Our DFT code, r²SCAN single point with band energies, 2 runs (8 atoms, 147 k-points): 14 s (bands at 70 k-points) and 15 s (bands at 3 k-points) on 4 vCPUs (Intel Xeon).", "Our DFT code, r²SCAN DFPT Γ-point phonons, permittivity and Born charges with their ground state (8 atoms, 200 k-points, further k-points of its own for the field's response): 78 s on 16 vCPUs (AMD EPYC)."]}}